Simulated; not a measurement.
{"formula": "Cs3PmHo2S6", "space_group": "C2/m", "property": "Bader charges", "method": {"name": "r²SCAN+rVV10, with Bader's analysis of the density", "program": "our DFT code", "known_error": "In our tests on ten compounds of lanthanides with 4f in the core, our DFT code's charge on the lanthanide was 0.03 to 0.08 e higher than VASP's, and no other element's differed by more."}, "notes": ["A Bader charge is not an oxidation state: in a salt it's usually smaller, and in an alloy it also counts how the atoms share the space.", "Our own script averages the atoms' charges, and gives any maximum of the density on a bond between two like atoms of a non-metal or metalloid to those atoms.", "The remaining notes are on the crystal's structure and ground state.", "Pm and Ho are calculated as trivalent, with their 4f electrons held in the core, so those moments and levels are left out. Their PAW files are pslibrary's, regenerated with an added f projector that was set by agreement with VASP.", "The gap in r²SCAN+rVV10 is usually too narrow, but the 4f levels that are left out, above all Pr's and Tb's, can really lie inside a wide gap, and make the real one narrower still."], "values": {"mean_charges_e": {"Cs": 0.79, "Pm": 1.96, "Ho": 1.98, "S": -1.38}, "mean_basin_volumes_Å3": {"Cs": 35.1, "Pm": 18.5, "Ho": 15.5, "S": 32.1}}, "structure": {"cell": {"a": 7.067, "b": 12.241, "c": 8.365, "beta": 106.36}, "sites": [["Cs", "2a", 0, 0, 0], ["Cs", "4g", 0, 0.3349, 0], ["Pm", "2d", 0, 0.5, 0.5], ["Ho", "4h", 0, 0.1668, 0.5], ["S", "4i", 0.2194, 0, 0.6833], ["S", "8j", 0.2323, 0.3291, 0.684]], "relaxed_in": "r²SCAN+rVV10", "starting_structure": "a calculated one from the Alexandria database"}, "ground_state": {"method": "r²SCAN+rVV10", "program": "our DFT code", "energy_above_hull_meV_per_atom": 5, "magnetic_order_without_4f_moments": "none"}, "run_times": {"this_property": ["Our DFT code, r²SCAN+rVV10 single point with Bader charges (12 atoms, 108 k-points): 14 s on 16 vCPUs (Intel Xeon)."]}}